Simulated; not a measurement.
{"formula": "LiIn", "space_group": "Fd-3m", "property": "plasma frequency and Fermi velocity", "method": {"name": "r²SCAN", "program": "The DFT code and BoltzTraP2 26.3.1", "known_error": "In our tests on 28 metals, its plasma frequencies missed the measured ones by 13% in the median and were mostly too high, most of all in the magnets Fe and FeSn, at 1.7 and 2.6 times the measured."}, "notes": ["BoltzTraP2 interpolated the bands from 1440 irreducible k-points. The sums over the Fermi surface are at 300 K, without spin–orbit coupling. The plasma frequency is Drude's, unscreened. All electrons are taken to have one mean free path λ, which isn't calculated. Correlations that make electrons heavier are left out.", "The remaining notes are on the crystal's structure and ground state.", "A real form can lie above another if it is made at high pressure or temperature. DFT can also misrank two forms, as r²SCAN puts rutile above anatase, and hcp Co above bcc."], "values": {"plasma_frequency_eV": 2.83, "rms_fermi_velocity_1e5_m_per_s": 6.04, "resistivity_times_mean_free_path_1e-16_ohm_m2": 47.8}, "structure": {"origin_choice": 2, "cell": {"a": 6.827}, "sites": [["Li", "8a", 0.125, 0.125, 0.125], ["In", "8b", 0.375, 0.375, 0.375]], "relaxed_in": "r²SCAN", "starting_structure": "a measured one from the Crystallography Open Database"}, "ground_state": {"method": "r²SCAN", "program": "dft", "energy_above_hull_meV_per_atom": 12, "magnetic_order": "none"}, "notes_on_the_results": {"notes": ["On their own k-mesh, these sums have 0.17 states per eV and atom at the Fermi level.", "The remaining notes are on the crystal's structure and ground state.", "Another structure of this formula, one from Alexandria in space group Pnma, lies 9 meV per atom below the crystal."]}, "run_times": {"this_property": ["r²SCAN single point with band energies, 8 runs (4 atoms, 8×8×8 k-mesh): from 7 s (bands at 45 k-points) to 12 s (bands at 320 k-points) on 4 vCPUs (AMD EPYC), summing to 79 s.", "r²SCAN single point with band energies (4 atoms, 8×8×8 k-mesh, bands at 1,440 k-points): 8 s on 16 vCPUs (AMD EPYC).", "BoltzTraP2, band interpolation and Boltzmann transport, 5 runs (4 atoms, 5 bands): from 9 s (45 irreducible k-points) to 30 s (1,440 irreducible k-points) on 4 vCPUs (AMD EPYC), summing to 72 s.", "Together these used 12 vCPU-minutes."]}}